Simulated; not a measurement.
{"formula": "Sr3Ag3Au8", "space_group": "Immm", "property": "plasma frequency and Fermi velocity", "method": {"name": "r²SCAN", "program": "The DFT code and BoltzTraP2 26.3.1", "known_error": "In our tests on 28 metals, its plasma frequencies missed the measured ones by 13% in the median and were mostly too high, most of all in the magnets Fe and FeSn, at 1.7 and 2.6 times the measured."}, "notes": ["BoltzTraP2 interpolated the bands from 2022 irreducible k-points. The sums over the Fermi surface are at 300 K, without spin–orbit coupling. The plasma frequency is Drude's, unscreened. All electrons are taken to have one mean free path λ, which isn't calculated. Correlations that make electrons heavier are left out."], "structure": {"cell": {"a": 4.625, "b": 9.772, "c": 13.881}, "sites": [["Sr", "2a", 0, 0, 0], ["Sr", "4i", 0, 0, 0.2942], ["Ag", "2d", 0.5, 0, 0.5], ["Ag", "4h", 0, 0.1824, 0.5], ["Au", "8l", 0, 0.2835, 0.1268], ["Au", "8l", 0, 0.3609, 0.337]], "relaxed_in": "r²SCAN", "starting_structure": "a calculated one from the Alexandria database"}, "values": {"plasma_frequency_eV": 4.37, "rms_fermi_velocity_1e5_m_per_s": 7.85, "resistivity_times_mean_free_path_1e-16_ohm_m2": 21.1, "lowest_plasma_frequency_eV": 3.57, "highest_plasma_frequency_eV": 5.31, "resistivity_times_mean_free_path_along_best_axis_1e-16_ohm_m2": 14.7, "resistivity_times_mean_free_path_along_worst_axis_1e-16_ohm_m2": 31.5}, "ground_state": {"method": "r²SCAN", "program": "dft", "energy_above_hull_meV_per_atom": 21, "magnetic_order": "none"}, "notes_on_the_results": {"notes": ["The plasma frequency is 5.31 eV along a, 4.03 along b and 3.57 along c, with a root mean square of 4.37. On their own k-mesh, these sums have 0.27 states per eV and atom at the Fermi level.", "The resistivity times λ is 14.7 × 10⁻¹⁶ Ω m² along a, 23.5 along b and 31.5 along c, with a harmonic mean of 21.1."]}, "run_times": {"this_property": ["r²SCAN single point with band energies, 12 runs (14 atoms, 135 k-points): from 18 s (bands at 120 k-points) to 76 s (bands at 320 k-points) on 16 vCPUs, summing to 9.4 min.", "BoltzTraP2, band interpolation and Boltzmann transport, 5 runs (14 atoms): from 5 s (5 bands, 54 irreducible k-points) to 22 s (6 bands, 2,022 irreducible k-points) on 4 vCPUs (Intel Xeon), summing to 47 s.", "Together these used 2.6 vCPU-hours."]}}